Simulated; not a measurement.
{"formula": "TlCdZnCl5", "space_group": "C2/c", "property": "relaxed structure and formation energy", "method": {"name": "r²SCAN+rVV10", "program": "our DFT code"}, "notes": ["A learned potential took the relaxation's first steps, and DFT finished it. No distortion of lower symmetry was looked for, except any that an order of spins or orbitals brings, so the crystal may be unstable against one.", "The values with spin–orbit coupling rest on a further run, with no atom moved. All the others leave it out. In our tests on six compounds, our DFT code and VASP differed by 0.01 eV per atom on average in the coupling's effect on the formation energy.", "The hull is built from a list of measured and predicted phases of these elements, in the same method. Most of those were relaxed by a learned potential and then loosely by DFT, which in a few left the potential's cell as it was.", "Without spin–orbit coupling, which lowers free atoms of Tl, Pb, Bi and Po, the cohesive energy is too high.", "A label such as Cl1 counts that element's sites, in the structure's order.", "The formation energy is relative to hcp Tl, hcp Cd, hcp Zn and Cl₂ molecules.", "Our list of phases has no other structure of this formula, so none was compared.", "Without spin–orbit coupling, the gap in r²SCAN+rVV10 of a halide of Tl or Pb is typically about 10% too narrow."], "structure": {"cell": {"a": 8.66, "b": 11.681, "c": 9.148, "beta": 112.28}, "sites": [["Tl", "4e", 0, 0.3514, 0.25], ["Cd", "4a", 0, 0, 0], ["Zn", "4e", 0, 0.6852, 0.25], ["Cl", "4e", 0, 0.0854, 0.25], ["Cl", "8f", 0.1191, 0.2071, 0.6157], ["Cl", "8f", 0.1845, 0.4239, 0.9457]], "relaxed_in": "r²SCAN+rVV10", "before_relaxation": {"source": "a calculated one from the Alexandria database", "space_group": "C2/c", "cell": {"a": 8.952, "b": 11.928, "c": 9.445, "beta": 113.27}, "sites": [["Tl", "4e", 0, 0.3466, 0.25], ["Cd", "4a", 0, 0, 0], ["Zn", "4e", 0, 0.6868, 0.25], ["Cl", "4e", 0, 0.0806, 0.25], ["Cl", "8f", 0.1134, 0.2068, 0.6153], ["Cl", "8f", 0.1845, 0.4275, 0.9338]]}}, "values": {"formation_energy_eV_per_atom": -1.371, "energy_above_hull_meV_per_atom": 26, "cohesive_energy_eV_per_atom": 2.86, "band_gap_eV": 3.83, "gap_is_direct": true, "least_direct_gap_eV": 3.83, "density_g_per_cm3": 4.34, "volume_Å3_per_atom": 26.76, "magnetic_order": "none", "formation_energy_with_spin_orbit_eV_per_atom": -1.346, "band_gap_with_spin_orbit_eV": 3.82, "least_direct_gap_with_spin_orbit_eV": 3.82, "dimensions_of_bonding": 3, "is_polar": false, "nearest_neighbours_Å": {"Zn–Cl": 2.26, "Cd–Cl": 2.5, "Tl–Cl": 3.11}, "neighbours": {"Tl": "7 Cl at 3.11 to 3.53 Å [2 more Cl at 3.79 Å]", "Cd": "6 Cl (2 at 2.50, 2 at 2.68 and 2 at 2.73 Å) [CdCl₆ octahedron, angles 82 to 98°]", "Zn": "4 Cl (2 at 2.26 and 2 at 2.28 Å) [ZnCl₄ tetrahedron, angles 102 to 114°]", "Cl1": "2 Cd at 2.50 Å (133° apart) and 1 Tl at 3.11 Å", "Cl2": "1 Zn at 2.26 Å, 1 Cd at 2.68 Å (Zn–Cl–Cd 122°) and 2 Tl at 3.13 and 3.53 Å", "Cl3": "1 Zn at 2.28 Å, 1 Cd at 2.73 Å (Zn–Cl–Cd 133°) and 1 Tl at 3.24 Å"}, "shortest_distances_of_other_pairs_Å": {"Tl–Zn": 3.9}, "lowest_mixture_of_other_formulas": [{"formula": "TlCdCl3", "space_group": "Pnma", "share_of_atoms": 0.625, "formation_energy_eV_per_atom": -1.38, "structure_is_from": "the Materials Project"}, {"formula": "ZnCl2", "space_group": "P4_2/nmc", "share_of_atoms": 0.375, "formation_energy_eV_per_atom": -1.424, "structure_is_from": "the Materials Project"}], "energy_above_that_mixture_meV_per_atom": 26}, "notes_on_the_results": {"notes": ["Through its 7 Cl, Tl shares edges with 2 Tl, 4 Cd and 1 Zn, and corners with 4 Zn. Through its 6 Cl, Cd shares edges with 4 Tl, and corners with 2 Cd (Cd–Cl–Cd 133°) and 4 Zn. Through its 4 Cl, Zn shares an edge with 1 Tl, and corners with 4 Tl and 4 Cd.", "No moments survive from a start with parallel spins.", "The band gap is direct, at Γ."], "on_the_method": {"known_error": "On compounds with a large volume per atom in our tests, it missed measured formation enthalpies by 0.06 eV per atom and volumes by 1.7% on average. Its competing phases and elements may have used any of our builds. Put on one zero, their energies agreed within 0.13 meV per atom in nine of ten, but about one magnetic run in fifty ended in another state."}}, "run_times": {"relaxation_and_ground_state": ["The learned potential PET-MAD, first guess at the structure, which DFT may not use (16 atoms): 17 s on 4 vCPUs (AMD EPYC).", "Our DFT code, r²SCAN+rVV10 single point (16 atoms, 3×3×3 k-mesh, spin-polarised): 12 s on 16 vCPUs (Intel Xeon).", "Our DFT code, r²SCAN+rVV10 single point (16 atoms, 18 k-points): 15 s on 4 vCPUs (Intel Xeon).", "Our DFT code, r²SCAN+rVV10 relaxation, 2 runs (16 atoms): 11 s (3×3×3 k-mesh, 7 steps) and 18 s (100 k-points, 2 steps) on 16 vCPUs (Intel Xeon).", "Our DFT code, r²SCAN+rVV10 single point with band energies, 3 runs (16 atoms, 24 k-points): from 9 s (bands at 20 k-points) to 19 s (bands at 72 k-points) on 16 vCPUs (Intel Xeon), summing to 38 s.", "Our DFT code, r²SCAN+rVV10+SOC single point with band energies (16 atoms, 18 k-points, bands at 11 k-points): 27 s on 16 vCPUs (Intel Xeon).", "Together these used 30 vCPU-minutes."]}}